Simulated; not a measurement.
{"formula": "HfZrPd2Sn2", "space_group": "Pm", "property": "orbital make-up of the electronic states", "method": {"name": "r²SCAN, with Löwdin's projections of the states", "program": "our DFT code", "known_error": "In our tests on 61 crystals, our DFT code and VASP agreed within 0.05 eV on a centre and 1 point on a share nine times in ten, but another choice of orbitals often changes a share by 10 to 60% of itself, and typically moves a centre by 0.1 eV, or by 0.3 for an early metal's d and 0.7 for a metal's p."}, "notes": ["Our DFT code projects the states on free atoms' orbitals, made orthogonal by Löwdin's method, and our own script averages over energy, so counts and shares are approximate.", "A shell's centre is the mean energy of the middle 80% of its filled states, over all its element's atoms, and its marks are the means around their 10% and 90% points. Its count includes its share of the bonds, so a formally empty shell has one too.", "Energies are from the valence-band top, and states are counted down to −12 eV, or −17 for Hf 5d, Zr 4d, Sn 5s and Sn 5p. A shell may have gaps between its marks, so its centre is a mean and needn't be a level. Weight in a distant band can pull a mark far out, and the centre too.", "The shares of the highest filled and the lowest empty state are means over any states that are degenerate with them. Those within 0.3 eV can differ, since a flatter band nearby can outweigh that state.", "The rest of the states lies in shells that aren't named, such as most elements' outer s, or in no orbital, as between the atoms. Most metals' empty p shells aren't projected on, so their neighbours' counts and shares take in part of that weight.", "These states are calculated without spin–orbit coupling, which would split Hf 5d and Sn 5p.", "The remaining notes are on the crystal's structure and ground state.", "In an intermetallic compound, boride, carbide or silicide of a transition metal, the gap in r²SCAN can be too wide as well as too narrow."], "values": {"filled_shells": {"Hf 5d": {"electrons_per_atom": 2.9, "centre_eV": -2.27, "lower_mark_eV": -5.9, "upper_mark_eV": -0.5}, "Zr 4d": {"electrons_per_atom": 2.9, "centre_eV": -2.12, "lower_mark_eV": -5.5, "upper_mark_eV": -0.5}, "Pd 4d": {"electrons_per_atom": 9.1, "centre_eV": -4.03, "lower_mark_eV": -4.9, "upper_mark_eV": -2.9}, "Sn 5s": {"electrons_per_atom": 1.3, "centre_eV": -7.67, "lower_mark_eV": -8.8, "upper_mark_eV": -3.0}, "Sn 5p": {"electrons_per_atom": 3.1, "centre_eV": -2.55, "lower_mark_eV": -5.0, "upper_mark_eV": -0.8}}, "shares_within_0.3_eV_of_the_valence_band_top_percent": {"Zr 4d": 40, "Hf 5d": 39, "Sn 5p": 14, "Pd 4d": 2, "the rest": 5}, "shares_within_0.3_eV_of_the_conduction_band_bottom_percent": {"Zr 4d": 33, "Hf 5d": 25, "Pd 4d": 19, "Sn 5p": 19, "the rest": 3}, "shares_of_the_highest_filled_state_percent": {"Zr 4d": 46, "Hf 5d": 43, "Sn 5p": 5, "Pd 4d": 1, "the rest": 6}, "shares_of_the_lowest_empty_state_percent": {"Zr 4d": 32, "Hf 5d": 26, "Pd 4d": 21, "Sn 5p": 19, "the rest": 2}}, "structure": {"cell": {"a": 8.967, "b": 4.483, "c": 13.45, "beta": 109.47}, "sites": [["Hf", "1a", 0, 0, 0], ["Hf", "1a", 0.2501, 0, 0.5003], ["Hf", "1a", 0.4999, 0, 0], ["Hf", "1b", 0.1252, 0.5, 0.7503], ["Zr", "1a", 0.75, 0, 0.5003], ["Zr", "1b", 0.375, 0.5, 0.25], ["Zr", "1b", 0.6251, 0.5, 0.7503], ["Zr", "1b", 0.875, 0.5, 0.25], ["Pd", "1a", 0.1877, 0, 0.8751], ["Pd", "1a", 0.4364, 0, 0.3758], ["Pd", "1a", 0.6879, 0, 0.8764], ["Pd", "1a", 0.9392, 0, 0.3757], ["Pd", "1b", 0.062, 0.5, 0.1236], ["Pd", "1b", 0.3111, 0.5, 0.625], ["Pd", "1b", 0.5615, 0.5, 0.1237], ["Pd", "1b", 0.8144, 0.5, 0.6262], ["Sn", "1a", 0.1247, 0, 0.2495], ["Sn", "1a", 0.3745, 0, 0.7502], ["Sn", "1a", 0.6248, 0, 0.2498], ["Sn", "1a", 0.8761, 0, 0.751], ["Sn", "1b", 0.0008, 0.5, 0.5005], ["Sn", "1b", 0.2496, 0.5, 0.9993], ["Sn", "1b", 0.4997, 0.5, 0.5007], ["Sn", "1b", 0.75, 0.5, 0.0001]], "relaxed_in": "r²SCAN", "starting_structure": "a calculated one from the Open Quantum Materials Database"}, "ground_state": {"method": "r²SCAN", "program": "our DFT code", "energy_above_hull_meV_per_atom": 0, "magnetic_order": "none"}, "run_times": {"this_property": ["Our DFT code, r²SCAN single point with density of states (24 atoms, 84 k-points, 455-point k-mesh for the density of states): 5.4 min on 16 vCPUs (AMD EPYC)."]}}